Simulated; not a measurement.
{"formula": "Tl3AsS4", "space_group": "Pnma", "property": "relaxed structure and ground state", "method": {"name": "PBE", "program": "VASP 6.6.1", "in_general": "The crystal is relaxed with density functional theory in VASP, a plane-wave PAW code, using PBE, a GGA functional, with spin. DFT starts from a learned potential's guess (PET-MAD or PET-OMat) where that lies near the starting structure, and from the starting structure too where the guess goes far. A few collinear magnetic orders are tried wherever a moment survives, and the relaxation keeps the starting symmetry unless such an order lowers it. All this is at 0 K, for perfectly ordered crystals, without zero-point energy, spin–orbit coupling, a Hubbard U or long-range dispersion forces. VASP gives the energies, forces and stresses, and our own optimiser moves the atoms and the cell, with the stress corrected for the finite cutoff.", "caveats": ["Spin–orbit coupling, which is left out, may narrow this gap. In our tests on 202 insulators with thallium, pooled over methods from PBE and r²SCAN to hybrids and G₀W₀, it took 0.15 eV off the gap in the median, and up to 1.0."]}, "structure": {"cell": {"a": 9.312, "b": 11.14, "c": 9.35}, "sites": [["Tl", "4c", 0.0934, 0.25, 0.1062], ["Tl", "8d", 0.0754, 0.5564, 0.3056], ["As", "4c", 0.218, 0.25, 0.5269], ["S", "4c", 0.1887, 0.25, 0.7622], ["S", "4c", 0.5034, 0.25, 0.0682], ["S", "8d", 0.1599, 0.5893, 0.9673]], "relaxed_in": "PBE", "starting_structure": "a measured one from the Crystallography Open Database", "before_relaxation": {"space_group": "Pnma", "cell": {"a": 8.894, "b": 10.855, "c": 9.079}, "sites": [["Tl", "4c", 0.1163, 0.25, 0.1094], ["Tl", "8d", 0.0612, 0.5494, 0.3042], ["As", "4c", 0.2193, 0.25, 0.5256], ["S", "4c", 0.194, 0.25, 0.7662], ["S", "4c", 0.496, 0.25, 0.068], ["S", "8d", 0.1557, 0.5869, 0.9646]]}}, "values": {"volume_Å3_per_atom": 30.31, "density_g_per_cm3": 5.59, "formation_energy_eV_per_atom": -0.302, "band_gap_eV": 1.73, "least_direct_gap_eV": 1.8, "magnetic_order": "none"}, "measured": ["Measured at an unlisted temperature: a = 8.894 Å, b = 10.855 Å and c = 9.079 Å (Wilson et al., American Mineralogist 78, 1096, 1993; COD 9001566). The relaxed volume is 10.7% larger. In the measured cell, the relaxed fractional coordinates put every atom within 0.21 Å of its measured place."], "notes_on_the_results": {"notes": ["Relaxed Tl₃AsS₄: space group Pnma, 32 atoms in the primitive cell, 30.31 Å³ per atom, 5.59 g/cm³", "Neighbours: Tl1 has 4 S (2 at 3.04, 1 at 3.16 and 1 at 3.34 Å) [TlS₄, with angles of 72, 89, 91 and 180°; 1 more S at 3.83 Å]. Tl2 has 7 S at 3.11 to 3.73 Å [1 more S at 4.43 Å]. As has 4 S (3 at 2.19 and 1 at 2.22 Å) [AsS₄ tetrahedron]. S1 has 1 As at 2.22 Å and 5 Tl (2 at 3.11, 2 at 3.33 and 1 at 3.34 Å). S2 has 1 As at 2.19 Å and 5 Tl (1 at 3.16, 2 at 3.35 and 2 at 3.67 Å). S3 has 1 As at 2.19 Å and 3 Tl (1 at 3.04, 1 at 3.28 and 1 at 3.32 Å). The shortest Tl–As distance is 3.71 Å and Tl–Tl 3.89 Å.", "Formation energy: −0.302 eV per atom, from hcp Tl (space group P6_3/mmc), grey As (space group R-3m) and orthorhombic S₈ (space group Fddd).", "Magnetism: no moments survive from a start with parallel spins.", "Band gap (PBE): 1.73 eV, indirect, from the zone-boundary point k = (0, 0, 0.5) to a point near k = (0.2, 0, 0). The least direct gap is 1.80 eV, at a point near k = (0.17, 0, 0). Spin–orbit coupling, which is left out, may narrow this gap. In our tests on 202 insulators with thallium, pooled over methods from PBE and r²SCAN to hybrids and G₀W₀, it took 0.15 eV off the gap in the median, and up to 1.0. Here k is in the reciprocal axes of the conventional cell."]}, "run_times": {"this_calculation": ["The learned potential PET-MAD, first guess at the structure, which DFT may not use (32 atoms): 12 s on 4 vCPUs (Intel Xeon).", "VASP, PBE single point (32 atoms, 8 k-points, spin-polarised, light settings): 3.2 min on 32 vCPUs (AMD EPYC).", "The learned potential PET-OMat, finite-difference Hessian to precondition DFT's relaxation, 2 runs (32 atoms): 10 to 18 s each on 4 vCPUs (AMD EPYC).", "VASP, PBE relaxation, 2 runs (32 atoms): 13 min (8 k-points, 5 steps) and 15 min (24 k-points, 3 steps) on 32 vCPUs.", "VASP, PBE single point with band energies (32 atoms, 18 k-points, bands at 89 k-points): 30 min on 32 vCPUs (AMD EPYC).", "Together these used 33 vCPU-hours."]}}